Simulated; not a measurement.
{"subject": "A step of wet etching: the Ge–O bond of Ge(OH)₃–OSiH₃, attacked in water by HF, with 2 further water molecules", "context": "The cluster is a free molecule that stands for one site of SiGe's oxide, with no lattice to hold it. The etchant is met in dilute HF. Clusters and etchants are crossed systematically, so this needn't be a workable etch, and one step's rate isn't a film's etch rate.", "cluster_smiles": "[OH][Ge:1]([OH])([OH])[O:2][SiH3]", "etchant_smiles": "[FH:3]", "numbered_atoms": "1 is the centre, 2 leaves it, and 3 or an atom like it attacks. Protons on N, O, S and halogens are free to move, so the names are of the starting forms.", "total_charge": 0, "method": {"search": "A learned potential (OrbMol-v2), with a correction for the solvent that we fitted to DFT, searched at random for the complexes, intermediates and saddles, with protons passing directly or by way of the other molecules. It kept only paths on which the named etchant breaks the named bond, though a water may bind the centre too, and which leave the cluster's other bonds whole. So an attack by another of the molecules, on another bond or on a capping group may be faster. Most of that search ran on a quicker network that we taught to copy the potential, which then refined the lowest. All structures are closed shells, so no path by way of radicals, or of the solid's own electrons and holes, was searched.", "structures_and_vibrations": "B3LYP-D4 in PySCF, in a C-PCM continuum of water with SMD's radii (but at least 2 Å for metals), then converged the lowest candidates, followed each saddle downhill to both its ends by relaxations in short steps, and gave the vibrations, by differences of its forces. Its basis is def2-SVP on H to F, and def2-TZVP on heavier atoms without the main groups' f functions, with diffuse functions on N, chalcogens and halogens. Every structure, vibration and energy here is from DFT or beyond. ", "energies": "Final energies are single points by PySCF, in the def2-TZVPD basis with density fitting, in SMD's continuum of water at 25 °C, with SMD18's radii for Br and I and at least 2 Å for each metal. Elements past Kr have def2's scalar-relativistic core potentials, and there is no other relativity, no spin–orbit coupling and no counterpoise correction. The second continuum is C-PCM, with 1.2 times the van der Waals radii (1.32 Å for H, and at least 2.4 Å for metals) and no surface tensions. The values in a vacuum are on the same structures. There most ions with two or more negative charges don't bind their last electrons, which only the basis holds in. CCSD(T) is a composite estimate of its basis limit in a vacuum, with ωB97M-V's solvation energy added: Hartree–Fock in quadruple zeta, MP2's correlation extrapolated from triple and quadruple zeta (both by PySCF), and Psi4's DLPNO-CCSD(T) less its local MP2 in triple zeta, with its normal cut-offs, but for a tight one on pairs and looser ones on triples. The bases are jun-cc-pV(n+d)Z for H, B to F and Al to Cl, cc-pwCVnZ for the d block, and aug-cc-pwCVnZ less its highest diffuse shell for the heavier p block, with core potentials from Cu on. The d block's outer cores and the heavier p block's d shells are correlated, and other cores are frozen. On 14 small reactions of ours, the local approximation was 0.014 eV (0.6% of their mean size) from canonical CCSD(T) on average, and at most 0.04 eV (3%), and bound every complex a little too weakly.", "charges_and_bond_orders": "Charges, Wiberg's bond orders (both in intrinsic atomic orbitals) and frontier levels are ωB97M-V's in SMD. Atoms are numbered by their lines in that point's own structure, and angles are in degrees.", "free_energies": "A free energy adds to each method's energy the zero-point and thermal terms of a rigid rotor and harmonic oscillator, with Grimme's free-rotor entropy for soft modes, at 1 mol/L. Each state is the lowest arrangement that was found for it, with no symmetry number or entropy of conformers, so values are for one bond. Changes of conformer and of hydrogen bonds, the moves of protons away from an intermediate's centre or within the reactants' and products' complexes, and a metal's uptake of water are all taken to be fast.", "barriers_and_rates": "The barrier is the largest rise in free energy along the path, from the separate reactants, their complex, or any intermediate that is reached before that rise's top. B3LYP-D4, with estimated thermal terms, judges which minima off the path are so reached. But where such a minimum seemed deep enough to raise the barrier, and its way in lay within about 30 kJ/mol of that top, ωB97M-V at 25 °C settles it for all methods. Every method's barrier is along the path that is lowest by ωB97M-V, which needn't be its own lowest. Rates are Eyring's, with no tunnelling or recrossing. The continuum is that of pure water at 25 °C at every temperature, which is a rough stand-in for a hot or concentrated bath, and its own entropy is counted in the energy. Bringing molecules together costs a gas's entropy here, so a barrier from the separate reactants probably grows too fast with temperature, by roughly 15 kJ/mol in 100 K, and these rates give no reliable activation energy."}, "known_errors": "These calculations missed their check against measurements, in every method. On 31 measured rates of molecules in water, ωB97M-V's barriers are 13 kJ/mol (17%) off on average, which is over a hundredfold in rate. It orders 49 of 53 clearly different pairs of molecules' rates rightly, but its differences are about as far off as the measured ones are large. Against 19 etch rates of Si, Ge and their compounds, each taken as one site's barrier, it's 27 kJ/mol (30%) off, and orders only 16 of 21 clear pairs rightly, so it doesn't predict selectivities. Its 22 activation energies are 30 kJ/mol (51%) too low on average. No molecule tested an oxidation, fluoride's attack on Si, or any bond of Si or Ge but Si–O, and nothing tested HfO₂, ZrO₂, a low-k film or any III–V compound but AlN. In our own tests, three new searches in place of the one, with an earlier and less thorough way of following them up, moved 102 barriers by 4 kJ/mol (6%) on average, 13 of them by over 10, and by at most 26. Converging and vibrating the structures again in a triple-zeta basis on every atom moved 21 smaller cases' barriers by 1.2 kJ/mol (1.4%) on average, and by at most 4. The forces leave out the grid's response. Adding it, on a finer grid, moved 34 structures' free energies by 0.3 kJ/mol on average (0.4% of a typical barrier), and by at most 3.", "separate_reactants": {"about": "The zero of every level is the cluster alone at 1 mol/L, and the etchant together with its waters at 1 mol/L, each in the continuum.", "cluster": {"centre": "Ge2", "centre's_charge": 1.8, "centre's_neighbours": [{"atoms": "Ge2–O5", "group": "O(Si), which leaves", "length_ang": 1.762, "bond_order": 0.74, "charge": -0.98, "hydrogen_bonds_accepted": 0}, {"atoms": "Ge2–O1", "group": "OH", "length_ang": 1.772, "bond_order": 0.78, "charge": -0.86, "hydrogen_bonds_accepted": 0, "angle_from_the_leaving_atom": 102}, {"atoms": "Ge2–O3", "group": "OH", "length_ang": 1.771, "bond_order": 0.78, "charge": -0.87, "hydrogen_bonds_accepted": 0, "angle_from_the_leaving_atom": 113}, {"atoms": "Ge2–O4", "group": "OH", "length_ang": 1.771, "bond_order": 0.78, "charge": -0.87, "hydrogen_bonds_accepted": 0, "angle_from_the_leaving_atom": 112}], "highest_filled_eV": -11.138, "lowest_empty_eV": 0.47, "imaginary_modes_counted_as_real_per_cm": ["2i"]}, "etchant_with_its_waters": {"molecules": "HF + 2 H₂O", "highest_filled_eV": -11.916}}, "mechanism": "associative: the centre takes a new group, and the bond breaks afterwards", "lowest_path_found": [{"point": "the reactants' complex", "molecules": "GeSiH₆O₄ + HF + 2 H₂O", "free_energy_at_25_C_kJ_per_mol": {"ωB97M-V": 24.8, "PBE0-D3(BJ)": 20.3, "r²SCAN-D4": 17.2, "LC-ωPBE-D3(BJ)": 27.3, "ωB97M-V in C-PCM": 30.0}, "energy_without_thermal_terms_by_ωB97M-V_kJ_per_mol": -36.4, "centre": "Ge2", "centre's_charge": 1.79, "centre's_neighbours": [{"atoms": "Ge2–O5", "group": "O(Si), which leaves", "length_ang": 1.79, "bond_order": 0.68, "charge": -0.97, "hydrogen_bonds_accepted": 1}, {"atoms": "Ge2–O1", "group": "OH", "length_ang": 1.76, "bond_order": 0.81, "charge": -0.88, "hydrogen_bonds_accepted": 0, "angle_from_the_leaving_atom": 109}, {"atoms": "Ge2–O3", "group": "OH", "length_ang": 1.766, "bond_order": 0.8, "charge": -0.88, "hydrogen_bonds_accepted": 0, "angle_from_the_leaving_atom": 108}, {"atoms": "Ge2–O4", "group": "OH", "length_ang": 1.768, "bond_order": 0.79, "charge": -0.86, "hydrogen_bonds_accepted": 0, "angle_from_the_leaving_atom": 111}]}, {"point": "saddle 1", "what": "Between the two ends of its descents, Ge2–F7 forms and H18 moves from F7 to O8.", "unstable_mode_per_cm": "153i", "that_mode_mostly_changes": ["Ge2–F7", "F7–H18", "O8–H18"], "free_energy_at_25_C_kJ_per_mol": {"ωB97M-V": 36.0, "PBE0-D3(BJ)": 36.6, "r²SCAN-D4": 24.8, "LC-ωPBE-D3(BJ)": 41.1, "ωB97M-V in C-PCM": 37.3}, "energy_without_thermal_terms_by_ωB97M-V_kJ_per_mol": -24.5, "centre": "Ge2", "centre's_charge": 1.77, "centre's_neighbours": [{"atoms": "Ge2–O5", "group": "O(Si), which leaves", "length_ang": 1.786, "bond_order": 0.69, "charge": -0.99, "hydrogen_bonds_accepted": 0}, {"atoms": "Ge2–O1", "group": "OH", "length_ang": 1.775, "bond_order": 0.78, "charge": -0.87, "hydrogen_bonds_accepted": 0, "angle_from_the_leaving_atom": 99}, {"atoms": "Ge2–O3", "group": "OH", "length_ang": 1.794, "bond_order": 0.72, "charge": -0.84, "hydrogen_bonds_accepted": 1, "angle_from_the_leaving_atom": 103}, {"atoms": "Ge2–O4", "group": "OH", "length_ang": 1.777, "bond_order": 0.77, "charge": -0.86, "hydrogen_bonds_accepted": 0, "angle_from_the_leaving_atom": 101}, {"atoms": "Ge2–F7", "group": "F", "length_ang": 2.401, "bond_order": 0.15, "charge": -0.59, "hydrogen_bonds_accepted": 1, "angle_from_the_leaving_atom": 176}], "other_changing_bonds": [{"atoms": "F7–H18", "length_ang": 1.16, "bond_order": 0.39}, {"atoms": "O8–H18", "length_ang": 1.187, "bond_order": 0.44}]}, {"point": "intermediate 1", "what": "an adduct", "molecules": "GeSiH₆O₄F⁻ + H₃O⁺ + H₂O", "free_energy_at_25_C_kJ_per_mol": {"ωB97M-V": 29.5, "PBE0-D3(BJ)": 30.7, "r²SCAN-D4": 15.2, "LC-ωPBE-D3(BJ)": 34.4, "ωB97M-V in C-PCM": 34.9}, "energy_without_thermal_terms_by_ωB97M-V_kJ_per_mol": -42.2, "centre": "Ge2", "centre's_charge": 1.76, "centre's_neighbours": [{"atoms": "Ge2–O5", "group": "O(Si), which leaves", "length_ang": 1.901, "bond_order": 0.51, "charge": -0.95, "hydrogen_bonds_accepted": 1}, {"atoms": "Ge2–O1", "group": "OH", "length_ang": 1.816, "bond_order": 0.68, "charge": -0.84, "hydrogen_bonds_accepted": 1, "angle_from_the_leaving_atom": 90}, {"atoms": "Ge2–O3", "group": "OH", "length_ang": 1.798, "bond_order": 0.73, "charge": -0.89, "hydrogen_bonds_accepted": 0, "angle_from_the_leaving_atom": 89}, {"atoms": "Ge2–O4", "group": "OH", "length_ang": 1.8, "bond_order": 0.73, "charge": -0.87, "hydrogen_bonds_accepted": 0, "angle_from_the_leaving_atom": 89}, {"atoms": "Ge2–F7", "group": "F", "length_ang": 1.877, "bond_order": 0.48, "charge": -0.65, "hydrogen_bonds_accepted": 0, "angle_from_the_leaving_atom": 180}]}, {"point": "saddle 2", "what": "Between the two ends of its descents, H17 moves from O8 to O5.", "unstable_mode_per_cm": "510i", "that_mode_mostly_changes": ["O5–H17", "O8–H17"], "free_energy_at_25_C_kJ_per_mol": {"ωB97M-V": 22.6, "PBE0-D3(BJ)": 23.7, "r²SCAN-D4": 8.7, "LC-ωPBE-D3(BJ)": 27.0, "ωB97M-V in C-PCM": 23.4}, "energy_without_thermal_terms_by_ωB97M-V_kJ_per_mol": -41.9, "note": "By ωB97M-V, with the thermal terms, it lies under a neighbouring minimum, and so is no barrier from that side.", "centre": "Ge2", "centre's_charge": 1.77, "centre's_neighbours": [{"atoms": "Ge2–O5", "group": "O(Si), which leaves", "length_ang": 1.944, "bond_order": 0.45, "charge": -0.9, "hydrogen_bonds_accepted": 1}, {"atoms": "Ge2–O1", "group": "OH", "length_ang": 1.808, "bond_order": 0.69, "charge": -0.84, "hydrogen_bonds_accepted": 1, "angle_from_the_leaving_atom": 89}, {"atoms": "Ge2–O3", "group": "OH", "length_ang": 1.793, "bond_order": 0.74, "charge": -0.88, "hydrogen_bonds_accepted": 0, "angle_from_the_leaving_atom": 88}, {"atoms": "Ge2–O4", "group": "OH", "length_ang": 1.794, "bond_order": 0.73, "charge": -0.87, "hydrogen_bonds_accepted": 0, "angle_from_the_leaving_atom": 87}, {"atoms": "Ge2–F7", "group": "F", "length_ang": 1.861, "bond_order": 0.49, "charge": -0.64, "hydrogen_bonds_accepted": 0, "angle_from_the_leaving_atom": 179}], "other_changing_bonds": [{"atoms": "O5–H17", "length_ang": 1.212, "bond_order": 0.41}, {"atoms": "O8–H17", "length_ang": 1.202, "bond_order": 0.42}]}, {"point": "intermediate 2", "what": "an adduct", "molecules": "GeSiH₇O₄F + 2 H₂O", "free_energy_at_25_C_kJ_per_mol": {"ωB97M-V": 21.8, "PBE0-D3(BJ)": 26.2, "r²SCAN-D4": 13.8, "LC-ωPBE-D3(BJ)": 28.4, "ωB97M-V in C-PCM": 19.2}, "energy_without_thermal_terms_by_ωB97M-V_kJ_per_mol": -47.5, "centre": "Ge2", "centre's_charge": 1.78, "centre's_neighbours": [{"atoms": "Ge2–O5", "group": "OH(Si), which leaves", "length_ang": 2.003, "bond_order": 0.39, "charge": -0.84, "hydrogen_bonds_accepted": 0}, {"atoms": "Ge2–O1", "group": "OH", "length_ang": 1.8, "bond_order": 0.71, "charge": -0.84, "hydrogen_bonds_accepted": 1, "angle_from_the_leaving_atom": 88}, {"atoms": "Ge2–O3", "group": "OH", "length_ang": 1.787, "bond_order": 0.75, "charge": -0.88, "hydrogen_bonds_accepted": 0, "angle_from_the_leaving_atom": 87}, {"atoms": "Ge2–O4", "group": "OH", "length_ang": 1.788, "bond_order": 0.74, "charge": -0.86, "hydrogen_bonds_accepted": 0, "angle_from_the_leaving_atom": 84}, {"atoms": "Ge2–F7", "group": "F", "length_ang": 1.842, "bond_order": 0.52, "charge": -0.63, "hydrogen_bonds_accepted": 0, "angle_from_the_leaving_atom": 178}]}, {"point": "saddle 3", "what": "Between the two ends of its descents, Ge2–O5 breaks.", "unstable_mode_per_cm": "77i", "that_mode_mostly_changes": ["Ge2–O5"], "free_energy_at_25_C_kJ_per_mol": {"ωB97M-V": 26.2, "PBE0-D3(BJ)": 31.1, "r²SCAN-D4": 23.3, "LC-ωPBE-D3(BJ)": 34.8, "ωB97M-V in C-PCM": 23.6}, "energy_without_thermal_terms_by_ωB97M-V_kJ_per_mol": -33.2, "centre": "Ge2", "centre's_charge": 1.81, "centre's_neighbours": [{"atoms": "Ge2–O5", "group": "OH(Si), which leaves", "length_ang": 2.611, "bond_order": 0.11, "charge": -0.9, "hydrogen_bonds_accepted": 0}, {"atoms": "Ge2–O1", "group": "OH", "length_ang": 1.769, "bond_order": 0.78, "charge": -0.85, "hydrogen_bonds_accepted": 0, "angle_from_the_leaving_atom": 79}, {"atoms": "Ge2–O3", "group": "OH", "length_ang": 1.755, "bond_order": 0.82, "charge": -0.88, "hydrogen_bonds_accepted": 0, "angle_from_the_leaving_atom": 84}, {"atoms": "Ge2–O4", "group": "OH", "length_ang": 1.771, "bond_order": 0.79, "charge": -0.86, "hydrogen_bonds_accepted": 0, "angle_from_the_leaving_atom": 75}, {"atoms": "Ge2–F7", "group": "F", "length_ang": 1.785, "bond_order": 0.58, "charge": -0.6, "hydrogen_bonds_accepted": 0, "angle_from_the_leaving_atom": 171}], "other_imaginary_modes_counted_as_real_per_cm": ["5i"]}, {"point": "the products' complex", "molecules": "GeH₃O₃F + SiH₄O + 2 H₂O", "free_energy_at_25_C_kJ_per_mol": {"ωB97M-V": 22.3, "PBE0-D3(BJ)": 20.0, "r²SCAN-D4": 16.2, "LC-ωPBE-D3(BJ)": 28.7, "ωB97M-V in C-PCM": 28.2}, "energy_without_thermal_terms_by_ωB97M-V_kJ_per_mol": -43.1, "centre": "Ge2", "centre's_charge": 1.84, "centre's_neighbours": [{"atoms": "Ge2–O5", "group": "OH(Si), which leaves", "length_ang": 3.558, "bond_order": 0, "charge": -0.9, "hydrogen_bonds_accepted": 1}, {"atoms": "Ge2–O1", "group": "OH", "length_ang": 1.762, "bond_order": 0.8, "charge": -0.89, "hydrogen_bonds_accepted": 0}, {"atoms": "Ge2–O3", "group": "OH", "length_ang": 1.764, "bond_order": 0.8, "charge": -0.88, "hydrogen_bonds_accepted": 0}, {"atoms": "Ge2–O4", "group": "OH", "length_ang": 1.765, "bond_order": 0.8, "charge": -0.89, "hydrogen_bonds_accepted": 0}, {"atoms": "Ge2–F7", "group": "F", "length_ang": 1.755, "bond_order": 0.64, "charge": -0.57, "hydrogen_bonds_accepted": 0}]}], "barrier": {"at_25_C_kJ_per_mol": {"ωB97M-V": 36.0, "PBE0-D3(BJ)": 36.6, "r²SCAN-D4": 24.8, "LC-ωPBE-D3(BJ)": 41.1, "ωB97M-V in C-PCM": 37.3}, "range_over_the_methods_kJ_per_mol": 16.3, "that_range_as_percent_of_ωB97M-V's_barrier": 45, "by_ωB97M-V_it_runs": "from the separate reactants to saddle 1", "its_parts_by_ωB97M-V_kJ_per_mol": {"energy_in_a_vacuum": -61.6, "the_continuum": 37.2, "zero_point_energy": 4.9, "thermal_enthalpy": -3.5, "minus_T_times_entropy": 59.0}, "the_same_rise_by_the_structures'_B3LYP-D4_kJ_per_mol": 39.5}, "rates": [{"celsius": 25, "barrier_by_ωB97M-V_kJ_per_mol": 36.0, "log10_of_the_rate_per_second_with_1_mol_per_L_of_etchant": {"ωB97M-V": 6.5, "PBE0-D3(BJ)": 6.4, "r²SCAN-D4": 8.4, "LC-ωPBE-D3(BJ)": 5.6, "ωB97M-V in C-PCM": 6.3}, "log10_of_the_dilute_rate_constant_from_the_separate_reactants_by_ωB97M-V_L_per_mol_s": 6.5}, {"celsius": 80, "barrier_by_ωB97M-V_kJ_per_mol": 47.1, "log10_of_the_rate_per_second_with_1_mol_per_L_of_etchant": {"ωB97M-V": 5.9, "PBE0-D3(BJ)": 5.8, "r²SCAN-D4": 7.6, "LC-ωPBE-D3(BJ)": 5.1, "ωB97M-V in C-PCM": 5.7}}], "other_minima": [{"point": "intermediate 3", "what": "an adduct", "molecules": "GeSiH₇O₄F + 2 H₂O", "free_energy_at_25_C_kJ_per_mol": {"ωB97M-V": 7.2, "PBE0-D3(BJ)": 12.6, "r²SCAN-D4": -0.1, "LC-ωPBE-D3(BJ)": 14.6, "ωB97M-V in C-PCM": 7.2}, "energy_without_thermal_terms_by_ωB97M-V_kJ_per_mol": -63.4, "centre": "Ge2", "centre's_charge": 1.79, "centre's_neighbours": [{"atoms": "Ge2–O5", "group": "O(Si), which leaves", "length_ang": 1.778, "bond_order": 0.71, "charge": -0.98, "hydrogen_bonds_accepted": 0}, {"atoms": "Ge2–O1", "group": "OH", "length_ang": 1.799, "bond_order": 0.72, "charge": -0.84, "hydrogen_bonds_accepted": 1, "angle_from_the_leaving_atom": 117}, {"atoms": "Ge2–O3", "group": "OH₂", "length_ang": 2.006, "bond_order": 0.4, "charge": -0.69, "hydrogen_bonds_accepted": 0, "angle_from_the_leaving_atom": 86}, {"atoms": "Ge2–O4", "group": "OH", "length_ang": 1.784, "bond_order": 0.77, "charge": -0.87, "hydrogen_bonds_accepted": 0, "angle_from_the_leaving_atom": 121}, {"atoms": "Ge2–F7", "group": "F", "length_ang": 1.843, "bond_order": 0.51, "charge": -0.62, "hydrogen_bonds_accepted": 0, "angle_from_the_leaving_atom": 94}]}], "net_reaction": {"about": "That bond's reaction with the neutral reagent, between separate molecules in the continuum with no explicit water, each at 1 mol/L but for water, which is pure. Against eight measured equilibria, ωB97M-V's net reactions are 28 kJ/mol (109%) too favourable for the four in which HF replaces a borate's OH, and 6 (47%) off on average for the rest. Against the NBS tables (Wagman et al., J. Phys. Chem. Ref. Data 11, Suppl. 2, 1982), ωB97M-V in SMD hydrates a lone HF 14 kJ/mol (43%) too weakly, and a water 4 kJ/mol (16%) too strongly, which by itself makes the side with HF too high.", "smiles": "F + [OH][Ge]([OH])([OH])[O][SiH3] >> O[SiH3] + [OH][Ge]([OH])([OH])[F]", "free_energy_at_25_C_kJ_per_mol": {"ωB97M-V": -21.6, "PBE0-D3(BJ)": -20.3, "r²SCAN-D4": -24.2, "LC-ωPBE-D3(BJ)": -19.8, "CCSD(T)": -17.1, "ωB97M-V in C-PCM": -17.2}, "energy_without_thermal_terms_by_ωB97M-V_kJ_per_mol": -16.5}, "other_saddles_or_held_points": {"about": "These are the structures' own B3LYP-D4 energies, with no thermal terms, above the reactants' complex. None is on the paths above.", "list": [{"between": ["intermediate 3", "intermediate 1"], "is_a_saddle": true, "energy_kJ_per_mol": 8.5, "changing_bonds_ang": ["O–H 1.15", "O–H 1.27"]}, {"between": ["the reactants' complex", "intermediate 3"], "is_a_saddle": true, "energy_kJ_per_mol": 36.8, "changing_bonds_ang": ["Ge–F 2.23", "F–H 1.27", "O–H 1.11"]}]}, "starts_in_the_search": 10530, "series": ["Ge–OSiH₃, with OH or F on the centre, in which what changes is the number of F groups on the centre", "Ge(OH)₃–OSiH₃ with each etchant"], "structures_ang": {"the separate cluster": ["O 1.865 -1.162 -1.121", "Ge 0.266 -0.451 -0.840", "O -0.191 0.815 -1.991", "O -1.086 -1.580 -1.021", "O 0.420 0.152 0.808", "Si -0.483 0.978 1.921", "H 1.944 -1.561 -2.004", "H 0.478 1.516 -2.065", "H -0.996 -2.368 -0.460", "H -0.630 2.396 1.510", "H 0.240 0.899 3.210", "H -1.827 0.366 2.054"], "the reactants' complex": ["O 0.812 -0.900 1.734", "Ge 1.303 -0.725 0.053", "O 2.304 0.685 -0.307", "O 2.234 -2.195 -0.262", "O -0.156 -0.660 -0.981", "Si -0.885 -1.719 -2.034", "F 0.772 2.967 -0.365", "O -1.151 0.880 2.504", "O -1.270 1.740 -0.085", "H 0.114 -0.258 2.014", "H 1.795 1.528 -0.332", "H 2.775 -2.139 -1.067", "H 0.026 -2.029 -3.162", "H -2.104 -1.044 -2.532", "H -1.245 -2.975 -1.334", "H -0.133 2.470 -0.239", "H -0.870 1.526 3.172", "H -1.944 0.459 2.874", "H -1.322 1.502 0.875", "H -1.056 0.887 -0.525"], "saddle 1": ["O -2.641 0.177 0.824", "Ge -0.952 -0.273 0.515", "O 0.277 0.896 1.097", "O -0.523 -1.098 -0.999", "O -0.797 -1.621 1.677", "Si -0.131 -3.125 1.653", "F -1.308 1.498 -1.067", "O 0.535 2.364 -2.232", "O 2.341 1.539 -0.578", "H -2.885 0.931 0.262", "H 0.594 0.628 1.976", "H -0.628 -0.504 -1.760", "H 1.282 -3.076 1.196", "H -0.891 -4.031 0.756", "H -0.181 -3.654 3.037", "H 1.330 2.087 -1.659", "H 1.675 1.227 0.083", "H -0.417 1.959 -1.649", "H 2.800 0.740 -0.882", "H 0.520 3.336 -2.250"], "intermediate 1": ["O 0.696 1.304 0.974", "Ge 1.230 0.298 -0.440", "O 0.409 0.541 -2.021", "O 2.527 -0.930 -0.215", "O -0.068 -1.020 0.001", "Si 0.149 -2.483 0.744", "F 2.512 1.600 -0.868", "O -2.382 -0.148 -0.295", "O -1.912 1.980 0.928", "H 1.261 2.091 1.038", "H 0.865 1.237 -2.518", "H 3.398 -0.524 -0.349", "H -1.207 -2.993 1.066", "H 0.924 -2.346 2.001", "H 0.825 -3.457 -0.147", "H -0.927 1.835 0.981", "H -1.411 -0.568 -0.218", "H -2.570 0.003 -1.238", "H -2.287 0.793 0.175", "H -2.032 2.786 0.401"], "saddle 2": ["O 0.706 1.319 0.968", "Ge 1.245 0.338 -0.452", "O 0.400 0.562 -2.017", "O 2.472 -0.950 -0.220", "O -0.096 -0.993 0.005", "Si 0.131 -2.477 0.740", "F 2.546 1.598 -0.879", "O -2.354 -0.200 -0.300", "O -1.931 2.021 0.957", "H 1.270 2.105 1.051", "H 0.845 1.253 -2.534", "H 3.368 -0.594 -0.334", "H -1.229 -2.967 1.070", "H 0.922 -2.329 1.982", "H 0.789 -3.430 -0.179", "H -0.953 1.867 0.990", "H -1.234 -0.617 -0.178", "H -2.534 -0.058 -1.245", "H -2.317 0.719 0.136", "H -2.048 2.833 0.439"], "intermediate 2": ["O 0.712 1.328 0.977", "Ge 1.281 0.384 -0.446", "O 0.403 0.566 -1.992", "O 2.448 -0.948 -0.197", "O -0.089 -0.996 0.031", "Si 0.149 -2.521 0.718", "F 2.578 1.619 -0.875", "O -2.450 -0.217 -0.260", "O -1.927 2.126 0.923", "H 1.271 2.115 1.091", "H 0.827 1.252 -2.533", "H 3.362 -0.634 -0.285", "H -1.213 -3.011 1.031", "H 0.946 -2.388 1.954", "H 0.806 -3.419 -0.252", "H -0.962 1.921 0.957", "H -1.085 -0.685 -0.120", "H -2.665 -0.104 -1.199", "H -2.390 0.704 0.119", "H -2.001 2.909 0.357"], "saddle 3": ["O 1.638 -2.156 -0.467", "Ge -0.071 -1.739 -0.654", "O -0.204 -0.479 -1.869", "O -1.158 -1.740 0.744", "O 0.761 0.205 0.878", "Si 2.314 0.276 1.454", "F -0.741 -3.186 -1.453", "O -0.594 2.400 0.319", "O -2.329 1.193 -1.457", "H 1.762 -3.087 -0.220", "H -0.993 0.105 -1.738", "H -0.853 -1.040 1.350", "H 3.303 0.390 0.355", "H 2.571 -0.953 2.236", "H 2.451 1.464 2.337", "H -3.119 0.767 -1.087", "H 0.268 1.059 0.691", "H -1.298 2.063 -0.282", "H -2.645 1.697 -2.224", "H -1.062 2.764 1.086"], "the products' complex": ["O -1.601 -1.649 0.771", "Ge -0.766 -2.133 -0.703", "O 0.975 -2.347 -0.513", "O -1.232 -1.219 -2.139", "O 1.850 0.235 -0.252", "Si 2.271 0.843 1.235", "F -1.339 -3.764 -1.008", "O -0.357 1.271 -1.390", "O -1.740 1.086 0.960", "H -1.676 -0.664 0.854", "H 1.409 -1.460 -0.414", "H -0.962 -0.272 -2.037", "H 1.090 0.902 2.135", "H 3.285 -0.083 1.786", "H 2.843 2.207 1.108", "H -2.631 1.454 1.075", "H -0.371 2.117 -1.864", "H 1.100 0.679 -0.733", "H -0.920 1.385 -0.587", "H -1.227 1.414 1.717"], "intermediate 3": ["O -0.445 -1.343 1.212", "Ge 0.901 -0.162 1.034", "O 1.477 -1.151 -0.614", "O 2.536 -0.526 1.647", "O 0.620 1.215 -0.055", "Si -0.166 2.651 0.174", "F 0.410 0.773 2.544", "O -0.222 -1.063 -2.535", "O -2.306 -0.973 -0.821", "H -0.905 -1.189 2.054", "H 0.818 -1.117 -1.402", "H 2.633 -0.184 2.550", "H 0.595 3.547 1.078", "H -1.525 2.437 0.728", "H -0.274 3.284 -1.162", "H -1.723 -1.155 -0.047", "H -0.155 -0.228 -3.025", "H -1.071 -1.004 -2.021", "H -2.911 -1.728 -0.870", "H 1.712 -2.083 -0.472"]}, "run_times": ["search by a learned potential (OrbMol-v2) plus a model of solvation, 3 runs (8 to 20 atoms): 72 to 1,104 s each on 16 vCPUs (AMD EPYC).", "convergence of saddles, with the descents to their ends, by B3LYP-D4 in C-PCM water, in PySCF, 5 runs (20 atoms): 343 to 471 s each on 8 vCPUs (AMD EPYC, Intel Xeon).", "relaxation of the lowest candidates by B3LYP-D4 in C-PCM water, in PySCF, 5 runs (20 atoms): 233 to 355 s each on 8 vCPUs (AMD EPYC, Intel Xeon).", "vibrations by B3LYP-D4 in C-PCM water, in PySCF, 8 runs (20 atoms): 300 to 457 s each on 16 vCPUs (AMD EPYC, Intel Xeon).", "relaxation of the lowest candidates by B3LYP-D4 in C-PCM water, in PySCF, 5 runs (2 to 12 atoms): 12 to 307 s each on 4 vCPUs (AMD EPYC, Intel Xeon).", "vibrations by B3LYP-D4 in C-PCM water, in PySCF, 5 runs (2 to 12 atoms): 7 to 275 s each on 4 vCPUs (AMD EPYC).", "search by a learned potential (OrbMol-v2) plus a model of solvation, 3 runs (2 to 8 atoms): 11 to 182 s each on 4 vCPUs (AMD EPYC).", "def2-TZVPD single points in PySCF, in four functionals in SMD water, and in ωB97M-V also in C-PCM and a vacuum, 13 runs (2 to 20 atoms): 11 to 542 s each on 4 vCPUs (AMD EPYC, Intel Xeon)."]}